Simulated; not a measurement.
{"formula": "Ru2HfSn", "space_group": "Fm-3m", "property": "relaxed structure and ground state", "method": {"name": "revPBE", "program": "dft", "in_general": "The crystal is relaxed with density functional theory in a plane-wave PAW code, using revPBE, a GGA functional, with spin. DFT starts from a learned potential's guess (PET-MAD or PET-OMat) where that lies near the starting structure, and from the starting structure too where the guess goes far. A few collinear magnetic orders are tried wherever a moment survives, and the relaxation keeps the starting symmetry unless such an order lowers it. All this is at 0 K, for perfectly ordered crystals, without zero-point energy, spin–orbit coupling, a Hubbard U or long-range dispersion forces."}, "values": {"volume_Å3_per_atom": 16.97, "density_g_per_cm3": 12.21, "formation_energy_eV_per_atom": -0.573, "band_gap_eV": 0.0, "magnetic_order": "none"}, "structure": {"cell": {"a": 6.476}, "sites": [["Ru", "8c", 0.25, 0.25, 0.25], ["Hf", "4a", 0, 0, 0], ["Sn", "4b", 0.5, 0.5, 0.5]], "relaxed_in": "revPBE", "starting_structure": "a calculated one from the Materials Project", "before_relaxation": {"space_group": "Fm-3m", "cell": {"a": 6.402}, "sites": [["Ru", "8c", 0.25, 0.25, 0.25], ["Hf", "4a", 0, 0, 0], ["Sn", "4b", 0.5, 0.5, 0.5]]}}, "notes_on_the_results": {"notes": ["Relaxed Ru₂HfSn: space group Fm-3m, 4 atoms in the primitive cell, 16.97 Å³ per atom, 12.21 g/cm³", "Neighbours: Ru has 4 Hf at 2.80 Å, 4 Sn at 2.80 Å and 6 Ru at 3.24 Å. Hf has 8 Ru at 2.80 Å and 6 Sn at 3.24 Å. Sn has 8 Ru at 2.80 Å and 6 Hf at 3.24 Å.", "Formation energy: −0.573 eV per atom, from hcp Ru (space group P6_3/mmc), hcp Hf (space group P6_3/mmc) and grey Sn (space group Fd-3m).", "Magnetism: no moments. No lower state came from starting with parallel spins.", "Band gap (revPBE): none, as the valence and conduction bands overlap, by at least 0.25 eV. The density of states at the Fermi level, averaged over about 0.1 eV, is 0.07 per eV per atom."]}, "run_times": {"this_calculation": ["The learned potential PET-MAD, first guess at the structure, which DFT may not use (4 atoms): 13 s on 4 vCPUs (AMD EPYC).", "revPBE single point, 4 runs (4 atoms): from 5 s (8×8×8 k-mesh, spin-polarised, light settings) to 9 s (8×8×8 k-mesh, light settings) on 4 vCPUs, summing to 29 s.", "revPBE relaxation, 2 runs (4 atoms): 5 s (8×8×8 k-mesh, 5 steps) and 12 s (15×15×15 k-mesh, 2 steps) on 4 vCPUs (AMD EPYC).", "revPBE single point with band energies, 3 runs (4 atoms, 9×9×9 k-mesh): from 8 s (bands at 108 k-points) to 11 s (bands at 332 k-points) on 4 vCPUs (Intel Xeon), summing to 27 s.", "Together these used 5.7 vCPU-minutes."]}}